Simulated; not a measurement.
{"formula": "K4SrU3O12", "space_group": "Im-3m", "property": "infrared spectrum", "method": {"name": "r²SCAN, from the harmonic vibrations at Γ and the Born charges", "program": "dft", "known_error": "In our tests of r²SCAN on 200 measured infrared and Raman lines of 41 crystals, half of the frequencies were within 1.6% and nine in ten within 7%, soft ones worst, but no intensity was compared with a measurement."}, "notes": ["Only a few kinds of bond are examined in naming a mode's motion, so it may also stretch others.", "The lines are at their harmonic, transverse frequencies, and a negative one is imaginary. Stability away from Γ wasn't calculated. Intensities are areas, averaged over directions and for a mole of the formula as it's written. A relative one has the largest as 100, and is null where symmetry forbids the line. Only the main shares of the kinetic energy are given.", "In our test on UO₂F₂, two programs' U–O stretches differed by 5 to 7%.", "The values leave out spin–orbit coupling.", "The remaining notes are on the crystal's structure and ground state.", "Where empty 5f levels set the gap, that in r²SCAN can be far narrower than a hybrid functional's, and we haven't tested it against measurement.", "With spin–orbit coupling a gap in r²SCAN is usually too narrow, so it needn't be nearer the real one than the gap without."], "caution": "Some of these results are doubtful; see the notes after them.", "values": {"infrared_active_lines": 8, "strongest_line_cm-1": null, "as_calculated_for_the_unstable_structure": {"strongest_line_cm-1": 427, "its_intensity_km_per_mol": 12455, "total_intensity_km_per_mol": 22406, "highest_polar_longitudinal_frequency_cm-1": 771, "lines": [{"frequency_cm-1": -52, "symmetry": "T1g", "relative_intensity": null, "raman_active": false, "kinetic_energy": "O 100%"}, {"frequency_cm-1": 83, "symmetry": "T1u", "relative_intensity": 0, "raman_active": false, "kinetic_energy": "U 38%, K 34%, Sr 17%"}, {"frequency_cm-1": 92, "symmetry": "A2u", "relative_intensity": null, "raman_active": false, "kinetic_energy": "K 100%"}, {"frequency_cm-1": 97, "symmetry": "Eu", "relative_intensity": null, "raman_active": false, "kinetic_energy": "K 100%"}, {"frequency_cm-1": 99, "symmetry": "T2u", "relative_intensity": null, "raman_active": false, "kinetic_energy": "K 91%"}, {"frequency_cm-1": 101, "symmetry": "T1u", "relative_intensity": 0, "raman_active": false, "kinetic_energy": "K 63%, U 34%"}, {"frequency_cm-1": 103, "symmetry": "T1u", "relative_intensity": 5, "raman_active": false, "kinetic_energy": "K 79%"}, {"frequency_cm-1": 155, "symmetry": "T2u", "relative_intensity": null, "raman_active": false, "kinetic_energy": "U 51%, O 45%"}, {"frequency_cm-1": 160, "symmetry": "T2g", "relative_intensity": null, "raman_active": true, "kinetic_energy": "O 100%"}, {"frequency_cm-1": 183, "symmetry": "T1u", "relative_intensity": 2, "raman_active": false, "kinetic_energy": "Sr 62%, O 25%"}, {"frequency_cm-1": 205, "symmetry": "T2u", "relative_intensity": null, "raman_active": false, "kinetic_energy": "O 97%"}, {"frequency_cm-1": 223, "symmetry": "A2g", "relative_intensity": null, "raman_active": false, "kinetic_energy": "O 100%", "motion": "stretches U–O"}, {"frequency_cm-1": 233, "symmetry": "T1u", "relative_intensity": 23, "raman_active": false, "kinetic_energy": "O 79%"}, {"frequency_cm-1": 250, "symmetry": "T1g", "relative_intensity": null, "raman_active": false, "kinetic_energy": "O 100%"}, {"frequency_cm-1": 266, "symmetry": "T1u", "relative_intensity": 6, "raman_active": false, "kinetic_energy": "O 73%, U 18%"}, {"frequency_cm-1": 289, "symmetry": "T2u", "relative_intensity": null, "raman_active": false, "kinetic_energy": "O 57%, U 38%"}, {"frequency_cm-1": 330, "symmetry": "T2g", "relative_intensity": null, "raman_active": true, "kinetic_energy": "O 100%"}, {"frequency_cm-1": 427, "symmetry": "T1u", "relative_intensity": 100, "raman_active": false, "kinetic_energy": "O 98%", "motion": "stretches U–O"}, {"frequency_cm-1": 489, "symmetry": "Eg", "relative_intensity": null, "raman_active": true, "kinetic_energy": "O 100%", "motion": "stretches U–O"}, {"frequency_cm-1": 681, "symmetry": "T1u", "relative_intensity": 43, "raman_active": false, "kinetic_energy": "O 89%", "motion": "stretches U–O"}, {"frequency_cm-1": 763, "symmetry": "A1g", "relative_intensity": null, "raman_active": true, "kinetic_energy": "O 100%", "motion": "stretches U–O"}, {"frequency_cm-1": 786, "symmetry": "Eg", "relative_intensity": null, "raman_active": true, "kinetic_energy": "O 100%", "motion": "stretches U–O"}]}}, "structure": {"cell": {"a": 8.702}, "sites": [["K", "8c", 0.25, 0.25, 0.25], ["Sr", "2a", 0, 0, 0], ["U", "6b", 0, 0.5, 0.5], ["O", "12d", 0.25, 0, 0.5], ["O", "12e", 0.2785, 0, 0]], "relaxed_in": "r²SCAN", "starting_structure": "a measured one from the Crystallography Open Database"}, "ground_state": {"method": "r²SCAN", "program": "dft", "energy_above_hull_meV_per_atom": 0, "magnetic_order": "none"}, "notes_on_the_results": {"notes": ["By symmetry, the optical modes are A1g + 2Eg + 2T2g, seen in Raman spectra alone; 8T1u, seen in infrared spectra alone; and A2g + A2u + Eu + 2T1g + 4T2u, seen in neither.", "No line or strength counts as a value, since the structure is unstable.", "The Born charges, as means over directions and each element's atoms, are 1.19 for K, 3.14 for Sr, 6.54 for U and −2.29 for O. A line's dipole needn't follow from the mean Born charges, since their principal values run from −6.09 to −0.89 for O. A flat surface's strongest phonon polariton, at which the permittivity is −1, lies at 746 cm⁻¹, and most of its motion is that of lines of higher frequency than the one at 427 cm⁻¹.", "An imaginary frequency means that in r²SCAN the crystal would distort along that vibration. Moving the atoms along the vibration at 52i cm⁻¹ would lower the space group to I4/m, R-3 or C2/m, or further, depending on how its components are combined."]}, "run_times": {"this_property": ["r²SCAN DFPT Γ-point phonons, permittivity and Born charges with their ground state (20 atoms, 4×4×4 k-mesh, 4×4×4 k-mesh for the field's response in a reduced basis): 7.4 min on 16 vCPUs (AMD EPYC)."]}}